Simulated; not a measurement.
{"material": "amorphous P₂O₅ on monolayer MoS₂", "family": "amorphous insulators on monolayer channels", "design": {"channel": "MoS2", "host": "P", "guest": null, "share": 0.2, "nitrogen": 0}, "what": "one periodic stack of amorphous P₂O₅ and monolayer MoS₂, with two interfaces", "formula": "Mo12H8O89P34S24", "method": "A stack is periodic, with one perfect trigonal prismatic sheet of 12 formula units between the two faces of a film of the insulator. The film was melted and quenched alone by the learned potential PET-MAD, with every mass set to 25 u, and four hydrogens on each face, which extra anions balance (two H₂O in an oxide). Restraints kept it within 21 Å, the anions apart, and each hydrogen on an anion near its face. That potential, with D3's dispersion, laid the sheet on the film and set the stack's height. Then r²SCAN+rVV10 relaxed its atoms for up to about eight steps at Γ, and r²SCAN at one other k-point lined up the sheet and the film's middle by the potentials at their atoms. The insulator's edges are medians over 6 cells of the glass alone, which PET-MAD quenched and r²SCAN relaxed. They are from PBE0 with 1/ε∞ of exact exchange, in one snapshot of PET-MAD's zero-point and 300 K vibrations. The sheet is cut from the 2H crystal, as r²SCAN+rVV10 relaxes that. Its edges are the free sheet's in HSE06, each moved as spin–orbit coupling moves r²SCAN's. The code is our DFT code, but for the crystal, the spin–orbit shifts and the glass's ε∞, which are VASP's.", "check_against_measurements": {"summary": "This method failed its check, against 20 barriers for holes by photoemission on MoS₂ and WS₂ of one or more layers. A change of insulator was 1.31 eV off (root mean square), where 0.5 was allowed and predicting no change gives 1.28. The values were 1.0 eV off, and the worst, one each of TiO₂ and ZnO, 2.5 eV. Three changes of channel on silica were 0.95 eV off, against 0.57. Six conduction edges by internal photoemission were from 0.4 eV too low to 1.4 eV too high. These figures are from before hydrogen was tethered to the anions in the melt. The channel's gap, which the barrier for electrons subtracts, is unchecked, as are the density, the permittivity and the bonds.", "properties": {}}, "caveats": ["The barriers rest on the dipoles of the film's faces, which the potential and the assumed amount of hydrogen set, and the standard errors leave that out. The potential feels no long-range field, and nothing keeps a film unpolarised. So a stack's barriers are for the film's middle, between faces whose own can differ by 2 eV. An insulator that is grown on a sheet may meet it quite differently, and its screening of the sheet's gap isn't included.", "A stack has a gap if r²SCAN gives it over 0.3 eV at its one k-point. The others are averaged in, and the mean is unsound if they are the majority.", "By our own rule, a cell is partly crystallised if its cations' strongest Bragg peak is over half a perfect crystal's. Glassy ones have 0.15 to 0.4 of it, and some lie between.", "The hybrid's gaps of these glasses can miss those of real films by about 2 eV either way. Silica's is 9.9 eV against a measured 8.9 (Afanas'ev and Stesmans, 2000).", "The quick quench leaves defects in some films, such as molecules of water, or silicon with under four anions."], "this_stack": {"electron_barrier_ev": 3.322, "hole_barrier_ev": 3.498, "r2scan_gap_at_one_k_point_ev": 2.136}, "mean_of_all_stacks": {"electron_barrier_ev": 2.733, "hole_barrier_ev": 4.087, "percent_with_a_gap": 68.75}, "partly_crystallised": false, "strongest_bragg_peak_of_the_cations": 0.253, "closest_pair_across_without_hydrogen": {"atoms": "S–O", "angstrom": 2.91}, "hydrogens_on_no_anion": 0, "oxygens_with_two_or_more_hydrogens": 1, "quench_ps": 14.4, "structure_from_learned_potential": {"lattice_angstrom": [[11.0, 0.0, 0.0], [-5.5, 9.526, 0.0], [0.0, 0.0, 28.002]], "sites_fractional": [["Mo", 0.163, 0.6685, 0.0516], ["S", 0.8298, 0.3342, 0.9962], ["S", 0.8299, 0.3359, 0.1076], ["Mo", 0.3302, 0.0016, 0.052], ["S", 0.9965, 0.6689, 0.9962], ["S", 0.9965, 0.6673, 0.1075], ["Mo", 0.1631, 0.168, 0.0521], ["S", 0.8285, 0.8344, 0.9979], ["S", 0.829, 0.8327, 0.1079], ["Mo", 0.3289, 0.5008, 0.0516], ["S", 0.9955, 0.1671, 0.997], ["S", 0.9973, 0.1698, 0.108], ["Mo", 0.4956, 0.835, 0.0517], ["S", 0.1621, 0.5015, 0.9965], ["S", 0.163, 0.5022, 0.1072], ["Mo", 0.4957, 0.3341, 0.0512], ["S", 0.1635, 0.0016, 0.9967], ["S", 0.1638, 0.0016, 0.1077], ["Mo", 0.6617, 0.6662, 0.0518], ["S", 0.3286, 0.3338, 0.996], ["S", 0.3306, 0.3354, 0.1071], ["Mo", 0.8298, 0.0014, 0.053], ["S", 0.496, 0.6681, 0.9961], ["S", 0.4961, 0.6685, 0.1065], ["Mo", 0.6631, 0.1688, 0.052], ["S", 0.3297, 0.8356, 0.9962], ["S", 0.3292, 0.8346, 0.1074], ["Mo", 0.8294, 0.5011, 0.0515], ["S", 0.4963, 0.1676, 0.9962], ["S", 0.4962, 0.1691, 0.1073], ["Mo", 0.9969, 0.8342, 0.0522], ["S", 0.6626, 0.5012, 0.9957], ["S", 0.6609, 0.4993, 0.1067], ["Mo", 0.996, 0.3349, 0.0521], ["S", 0.6645, 0.0019, 0.9971], ["S", 0.6619, 0.0017, 0.1078], ["O", 0.3035, 0.5546, 0.606], ["O", 0.2686, 0.9701, 0.6221], ["O", 0.9247, 0.7728, 0.8286], ["O", 0.5279, 0.4667, 0.2288], ["O", 0.8588, 0.9895, 0.215], ["O", 0.7132, 0.537, 0.2908], ["O", 0.38, 0.9657, 0.3543], ["P", 0.0217, 0.8886, 0.8591], ["P", 0.7831, 0.3853, 0.8485], ["O", 0.8513, 0.0329, 0.8342], ["O", 0.4088, 0.5495, 0.3757], ["O", 0.4515, 0.7797, 0.3405], ["O", 0.4443, 0.0816, 0.8228], ["O", 0.1997, 0.7291, 0.3365], ["P", 0.7673, 0.6837, 0.5961], ["O", 0.5882, 0.3319, 0.7474], ["P", 0.9879, 0.078, 0.8006], ["P", 0.1033, 0.5164, 0.8513], ["O", 0.8923, 0.6804, 0.5828], ["O", 0.7917, 0.5788, 0.7255], ["O", 0.6953, 0.374, 0.4513], ["P", 0.1819, 0.3889, 0.6013], ["O", 0.0661, 0.475, 0.3573], ["O", 0.4223, 0.6188, 0.2079], ["O", 0.1929, 0.8855, 0.5362], ["O", 0.267, 0.2159, 0.4102], ["O", 0.5955, 0.7721, 0.4085], ["O", 0.4528, 0.0121, 0.5533], ["O", 0.6829, 0.842, 0.5067], ["P", 0.962, 0.8162, 0.4324], ["P", 0.2836, 0.3199, 0.7288], ["P", 0.6911, 0.4689, 0.7642], ["O", 0.7392, 0.423, 0.3616], ["P", 0.4564, 0.0401, 0.403], ["P", 0.7965, 0.2075, 0.2827], ["P", 0.3486, 0.6788, 0.5705], ["O", 0.6061, 0.9755, 0.8156], ["O", 0.7841, 0.5572, 0.2044], ["O", 0.5714, 0.0553, 0.8959], ["P", 0.7955, 0.4737, 0.3113], ["O", 0.6877, 0.806, 0.798], ["P", 0.4395, 0.7031, 0.391], ["P", 0.6901, 0.3131, 0.4056], ["O", 0.2344, 0.196, 0.6897], ["O", 0.958, 0.0286, 0.752], ["O", 0.7163, 0.4117, 0.8887], ["P", 0.585, 0.6619, 0.7714], ["O", 0.5439, 0.9927, 0.4251], ["O", 0.6491, 0.6971, 0.7196], ["O", 0.9544, 0.9096, 0.9062], ["O", 0.4347, 0.3539, 0.3343], ["O", 0.6318, 0.5577, 0.7918], ["O", 0.2787, 0.3197, 0.6083], ["O", 0.6973, 0.7226, 0.2384], ["O", 0.0587, 0.2429, 0.8074], ["O", 0.1861, 0.0761, 0.4883], ["P", 0.0956, 0.9442, 0.5249], ["O", 0.1579, 0.8974, 0.8776], ["O", 0.5123, 0.764, 0.577], ["O", 0.9524, 0.593, 0.3157], ["O", 0.9337, 0.689, 0.4078], ["O", 0.7985, 0.3583, 0.2807], ["O", 0.9052, 0.8207, 0.685], ["O", 0.335, 0.0302, 0.4344], ["P", 0.8503, 0.1606, 0.4215], ["O", 0.1969, 0.3461, 0.3361], ["P", 0.7773, 0.6914, 0.694], ["O", 0.3029, 0.6213, 0.5202], ["P", 0.3693, 0.4393, 0.3348], ["O", 0.3944, 0.4261, 0.69], ["P", 0.3601, 0.8432, 0.3203], ["O", 0.1261, 0.5418, 0.2694], ["P", 0.0936, 0.5856, 0.314], ["O", 0.0035, 0.2397, 0.3942], ["O", 0.7824, 0.0216, 0.3909], ["O", 0.4687, 0.2725, 0.638], ["O", 0.8197, 0.1818, 0.2319], ["P", 0.0538, 0.3461, 0.7679], ["O", 0.0908, 0.9552, 0.4102], ["O", 0.1629, 0.4391, 0.882], ["O", 0.6974, 0.6117, 0.6461], ["O", 0.0299, 0.9875, 0.5602], ["O", 0.7704, 0.8275, 0.3398], ["O", 0.0808, 0.0418, 0.8333], ["P", 0.356, 0.2956, 0.6517], ["O", 0.2624, 0.3531, 0.2213], ["P", 0.2472, 0.4503, 0.5004], ["O", 0.7141, 0.2277, 0.8315], ["O", 0.0705, 0.35, 0.6355], ["O", 0.3356, 0.7029, 0.4222], ["O", 0.3938, 0.5306, 0.2889], ["O", 0.1581, 0.6638, 0.863], ["O", 0.1662, 0.3661, 0.7297], ["P", 0.695, 0.9116, 0.8363], ["P", 0.3903, 0.481, 0.2337], ["P", 0.7497, 0.864, 0.3876], ["O", 0.7619, 0.83, 0.5956], ["O", 0.376, 0.8723, 0.2699], ["O", 0.3721, 0.4357, 0.5026], ["P", 0.6484, 0.7745, 0.5528], ["O", 0.3237, 0.3002, 0.776], ["O", 0.9522, 0.2555, 0.3075], ["O", 0.8022, 0.4741, 0.8016], ["O", 0.9163, 0.3109, 0.7507], ["P", 0.5679, 0.0851, 0.8413], ["O", 0.4382, 0.6197, 0.7757], ["O", 0.7917, 0.2511, 0.3961], ["O", 0.2885, 0.7674, 0.5875], ["O", 0.8389, 0.8534, 0.4293], ["P", 0.0549, 0.3288, 0.3491], ["P", 0.6922, 0.5858, 0.234], ["P", 0.3196, 0.9373, 0.5788], ["O", 0.13, 0.4897, 0.7981], ["O", 0.8579, 0.1561, 0.4725], ["O", 0.9384, 0.4177, 0.8586], ["O", 0.5426, 0.1988, 0.385], ["O", 0.6812, 0.1072, 0.3122], ["O", 0.6571, 0.8592, 0.8856], ["O", 0.1449, 0.3713, 0.5474], ["O", 0.1546, 0.4277, 0.4599], ["P", 0.2241, 0.0855, 0.4347], ["O", 0.9899, 0.8258, 0.487], ["O", 0.6362, 0.6215, 0.5589], ["H", 0.8013, 0.8917, 0.2275], ["H", 0.8351, 0.0858, 0.2247], ["H", 0.9569, 0.0183, 0.2177], ["H", 0.5169, 0.6946, 0.2159], ["H", 0.1666, 0.8143, 0.8691], ["H", 0.2134, 0.4923, 0.91], ["H", 0.5982, 0.9843, 0.9031], ["H", 0.8548, 0.8771, 0.903]]}, "structure_after_r2scan": {"lattice_angstrom": [[11.0, 0.0, 0.0], [-5.5, 9.526, 0.0], [0.0, 0.0, 28.002]], "sites_fractional": [["Mo", 0.1577, 0.6793, 0.0493], ["S", 0.8244, 0.3451, 0.994], ["S", 0.8243, 0.3461, 0.1057], ["Mo", 0.3245, 0.0124, 0.0499], ["S", 0.9906, 0.6793, 0.9936], ["S", 0.9915, 0.6785, 0.1053], ["Mo", 0.1576, 0.1789, 0.0502], ["S", 0.8231, 0.8453, 0.9952], ["S", 0.8238, 0.8433, 0.1058], ["Mo", 0.3246, 0.5122, 0.0497], ["S", 0.9903, 0.1778, 0.9945], ["S", 0.9913, 0.1792, 0.1062], ["Mo", 0.4908, 0.8457, 0.0496], ["S", 0.1573, 0.5114, 0.994], ["S", 0.1581, 0.5129, 0.1054], ["Mo", 0.4908, 0.3453, 0.0495], ["S", 0.1579, 0.0127, 0.9943], ["S", 0.1576, 0.012, 0.1058], ["Mo", 0.6569, 0.6779, 0.0497], ["S", 0.3236, 0.3449, 0.9939], ["S", 0.3251, 0.3463, 0.1056], ["Mo", 0.8243, 0.012, 0.0507], ["S", 0.4909, 0.6789, 0.9937], ["S", 0.4913, 0.6796, 0.1049], ["Mo", 0.6577, 0.1794, 0.05], ["S", 0.3245, 0.8464, 0.9937], ["S", 0.324, 0.8451, 0.1054], ["Mo", 0.8244, 0.5122, 0.0496], ["S", 0.4909, 0.1786, 0.994], ["S", 0.491, 0.1794, 0.1056], ["Mo", 0.9911, 0.8452, 0.0498], ["S", 0.6575, 0.5119, 0.9937], ["S", 0.657, 0.5113, 0.1052], ["Mo", 0.9905, 0.3451, 0.05], ["S", 0.6591, 0.0129, 0.9947], ["S", 0.6568, 0.0121, 0.1059], ["O", 0.2293, 0.5183, 0.6101], ["O", 0.3064, 0.0039, 0.612], ["O", 0.9152, 0.7542, 0.8234], ["O", 0.5441, 0.4716, 0.2358], ["O", 0.8565, 0.9842, 0.2164], ["O", 0.7325, 0.5549, 0.2964], ["O", 0.3831, 0.979, 0.3746], ["P", 0.0131, 0.8705, 0.8537], ["P", 0.7859, 0.3677, 0.8417], ["O", 0.8469, 0.0272, 0.8252], ["O", 0.3958, 0.5674, 0.3817], ["O", 0.4652, 0.808, 0.3511], ["O", 0.4422, 0.072, 0.8158], ["O", 0.2106, 0.7433, 0.3513], ["P", 0.7397, 0.6457, 0.5913], ["O", 0.5942, 0.3231, 0.7371], ["P", 0.9807, 0.0577, 0.7925], ["P", 0.1039, 0.5028, 0.8431], ["O", 0.8602, 0.6401, 0.5739], ["O", 0.8055, 0.5694, 0.7202], ["O", 0.7204, 0.4172, 0.4554], ["P", 0.1516, 0.3507, 0.5959], ["O", 0.0761, 0.4839, 0.3635], ["O", 0.4179, 0.601, 0.2115], ["O", 0.1786, 0.8609, 0.5382], ["O", 0.2433, 0.2049, 0.4212], ["O", 0.6198, 0.7742, 0.4055], ["O", 0.4396, 0.9521, 0.5422], ["O", 0.6043, 0.7547, 0.5013], ["P", 0.9621, 0.8183, 0.4378], ["P", 0.2961, 0.3228, 0.7192], ["P", 0.6958, 0.457, 0.7566], ["O", 0.7524, 0.4254, 0.3639], ["P", 0.4734, 0.0639, 0.42], ["P", 0.807, 0.2231, 0.2873], ["P", 0.3051, 0.6506, 0.5776], ["O", 0.5956, 0.955, 0.813], ["O", 0.8014, 0.5752, 0.2092], ["O", 0.5623, 0.048, 0.8911], ["P", 0.8145, 0.4889, 0.3154], ["O", 0.6794, 0.7827, 0.8015], ["P", 0.4599, 0.7252, 0.3996], ["P", 0.7094, 0.3378, 0.4134], ["O", 0.2576, 0.2003, 0.6798], ["O", 0.9453, 0.0004, 0.7448], ["O", 0.7276, 0.398, 0.8833], ["P", 0.601, 0.661, 0.7635], ["O", 0.5641, 0.0201, 0.4418], ["O", 0.6998, 0.7239, 0.7185], ["O", 0.9504, 0.8958, 0.9007], ["O", 0.451, 0.3769, 0.3524], ["O", 0.634, 0.5453, 0.7824], ["O", 0.2819, 0.324, 0.5991], ["O", 0.7039, 0.7308, 0.2432], ["O", 0.0638, 0.2238, 0.7966], ["O", 0.1688, 0.0631, 0.4993], ["P", 0.0805, 0.9226, 0.533], ["O", 0.1509, 0.8813, 0.8709], ["O", 0.4649, 0.6959, 0.5812], ["O", 0.9705, 0.6096, 0.3226], ["O", 0.913, 0.6903, 0.4107], ["O", 0.8233, 0.3823, 0.2821], ["O", 0.9372, 0.802, 0.6746], ["O", 0.3585, 0.0651, 0.4523], ["P", 0.8636, 0.1724, 0.4277], ["O", 0.2096, 0.3573, 0.3412], ["P", 0.8028, 0.6884, 0.689], ["O", 0.2485, 0.6107, 0.5268], ["P", 0.381, 0.456, 0.3439], ["O", 0.4006, 0.4343, 0.68], ["P", 0.3671, 0.8688, 0.3358], ["O", 0.1617, 0.5766, 0.2792], ["P", 0.1134, 0.6053, 0.3234], ["O", 0.0072, 0.2403, 0.3951], ["O", 0.7751, 0.0341, 0.3971], ["O", 0.4909, 0.303, 0.6245], ["O", 0.8135, 0.1775, 0.2385], ["P", 0.0599, 0.3332, 0.7601], ["O", 0.1146, 0.9373, 0.4212], ["O", 0.1695, 0.4387, 0.8769], ["O", 0.6989, 0.603, 0.6457], ["O", 0.0163, 0.9562, 0.5716], ["O", 0.8107, 0.8733, 0.3411], ["O", 0.071, 0.0216, 0.8261], ["P", 0.37, 0.3081, 0.6412], ["O", 0.276, 0.3412, 0.2366], ["P", 0.2261, 0.4626, 0.4989], ["O", 0.7117, 0.2097, 0.8247], ["O", 0.0341, 0.2667, 0.6266], ["O", 0.3756, 0.7359, 0.4367], ["O", 0.4169, 0.541, 0.2961], ["O", 0.1444, 0.6489, 0.8505], ["O", 0.1684, 0.3542, 0.7197], ["P", 0.6943, 0.9031, 0.8341], ["P", 0.402, 0.4764, 0.242], ["P", 0.7728, 0.8909, 0.3891], ["O", 0.7256, 0.7856, 0.5841], ["O", 0.3801, 0.9116, 0.2867], ["O", 0.3638, 0.4718, 0.5001], ["P", 0.5903, 0.7036, 0.5496], ["O", 0.3384, 0.3066, 0.7664], ["O", 0.9706, 0.2749, 0.3089], ["O", 0.8002, 0.4568, 0.7954], ["O", 0.9239, 0.3047, 0.7435], ["P", 0.5622, 0.072, 0.8361], ["O", 0.4555, 0.6213, 0.7569], ["O", 0.8104, 0.2738, 0.4097], ["O", 0.277, 0.7603, 0.5989], ["O", 0.8679, 0.8921, 0.4313], ["P", 0.0655, 0.3388, 0.3524], ["P", 0.7056, 0.5964, 0.2392], ["P", 0.3234, 0.9231, 0.5743], ["O", 0.1429, 0.4719, 0.7918], ["O", 0.8851, 0.1571, 0.4773], ["O", 0.9404, 0.3935, 0.8475], ["O", 0.5584, 0.218, 0.398], ["O", 0.7018, 0.1463, 0.3237], ["O", 0.6722, 0.8673, 0.8852], ["O", 0.1257, 0.3517, 0.5413], ["O", 0.138, 0.4433, 0.4573], ["P", 0.223, 0.0825, 0.447], ["O", 0.9705, 0.8154, 0.4931], ["O", 0.5923, 0.5602, 0.5622], ["H", 0.7978, 0.8839, 0.2299], ["H", 0.8352, 0.0631, 0.2276], ["H", 0.956, 0.017, 0.217], ["H", 0.5117, 0.6831, 0.2145], ["H", 0.16, 0.7995, 0.861], ["H", 0.1768, 0.4689, 0.9101], ["H", 0.6061, 0.993, 0.901], ["H", 0.8516, 0.8691, 0.899]]}, "definitions": "The barrier for holes is the channel's valence edge less the insulator's, and that for electrons is the insulator's conduction edge less the channel's. By our own rule, the glass's valence edge passes over one filled level for every 20 anions, which in oxides usually puts it 0.2 to 0.7 eV under the highest, and with nitrogen can put it further. Its conduction edge passes over up to as many empty levels that are spread over fewer than ten atoms.", "run_times": ["r²SCAN and HSE06 on the channel in our DFT code, 2 runs (3 to 12 atoms): 8 to 30 s each on 16 vCPUs (AMD EPYC, Intel Xeon).", "melt, quench and vibrations of the glass with PET-MAD, 6 runs (112 atoms): 2,227 to 4,585 s each on 4 vCPUs (AMD EPYC).", "r²SCAN relaxation of the glass in our DFT code, 6 runs (112 atoms): 419 to 1,302 s each on 16 vCPUs (AMD EPYC, Intel Xeon).", "levels of the glass in our DFT code, once with HSE06 and twice with dielectric-dependent PBE0, 6 runs (112 atoms): 231 to 445 s each on 16 vCPUs (AMD EPYC, Intel Xeon).", "melt and quench of the film with PET-MAD, 16 runs (131 atoms): 1,345 to 3,833 s each on 4 vCPUs (AMD EPYC, Intel Xeon).", "relaxation of the sheet on the film with PET-MAD and D3, 16 runs (167 atoms): 310 to 836 s each on 4 vCPUs (AMD EPYC, Intel Xeon).", "r²SCAN+rVV10 relaxation of the stack in our DFT code, 16 runs (167 atoms): 58 to 275 s each on 16 vCPUs (AMD EPYC, Intel Xeon)."]}